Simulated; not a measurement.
{"formula": "CeMnPuO6", "space_group": "P4_2nm", "property": "relaxed structure and formation energy", "method": {"name": "r²SCAN+U (U = 1 eV on Ce and 1.7 eV on Mn)", "program": "dft", "known_error": "On oxides and halides of Ce and uranium in our tests, it missed measured formation enthalpies by 0.04 eV per atom on average."}, "notes": ["A learned potential took the relaxation's first steps, and DFT finished it. No distortion of lower symmetry was looked for, except any that an order of spins or orbitals brings, so the crystal may be unstable against one.", "The values with spin–orbit coupling rest on a further run, with no atom moved and the spins started along c. All the others leave it out.", "The hull is built from a list of measured and predicted phases of these elements, in the same method. Most of those were relaxed by a learned potential and then loosely by DFT, which in a few left the potential's cell as it was.", "The energies of the metals with a U, and of O₂, F₂ and Cl₂, each have a shift that is fitted to measured formation enthalpies.", "The density takes Pu's mass number as 244.", "A label such as O1 counts that element's sites, in the structure's order.", "Our list of phases has no other structure of this formula, so none was compared.", "A partly filled 5f shell has several states in r²SCAN, and a calculation can end in one that is up to 0.1 eV per atom above the lowest, with another gap and another ranking of the magnetic orders.", "The moments on plutonium are the spins alone, without the orbital moment, which opposes the spin and is usually as large or larger. The real moments on plutonium, and their order, may be quite different, or they may vanish.", "Plutonium has no stable isotope, so this crystal is radioactive.", "The formation energy isn't corrected for spin–orbit coupling.", "r²SCAN+U can choose the wrong magnetic order, or give one to a crystal that really has none."], "caution": "Some of these results are doubtful; see the notes after them.", "structure": {"cell": {"a": 5.06, "c": 9.78}, "sites": [["Ce", "2a", 0, 0, 0], ["Mn", "2a", 0, 0, 0.327], ["Pu", "2a", 0, 0, 0.6568], ["O", "4c", 0.1768, 0.1768, 0.481], ["O", "4c", 0.1875, 0.1875, 0.8147], ["O", "4c", 0.1847, 0.1847, 0.1777]], "relaxed_in": "r²SCAN+U (U = 1 eV on Ce and 1.7 eV on Mn)", "before_relaxation": {"source": "a calculated one from the Alexandria database", "space_group": "P4_2nm", "cell": {"a": 5.06, "c": 10.121}, "sites": [["Ce", "2a", 0, 0, 0], ["Mn", "2a", 0, 0, 0.3257], ["Pu", "2a", 0, 0, 0.6593], ["O", "4c", 0.1832, 0.1832, 0.5002], ["O", "4c", 0.1868, 0.1868, 0.8134], ["O", "4c", 0.2016, 0.2016, 0.1661]]}}, "values": {"formation_energy_eV_per_atom": -2.905, "energy_above_hull_meV_per_atom": 192, "band_gap_eV": 0.68, "gap_is_direct": true, "least_direct_gap_eV": 0.68, "density_g_per_cm3": 7.1, "volume_Å3_per_atom": 13.91, "magnetic_order": "ferromagnetic", "kind_of_order_is_decided_in_this_method": false, "net_moment_μB_per_formula_unit": 7.0, "band_gap_with_spin_orbit_eV": 0.7, "dimensions_of_bonding": 3, "is_polar": true, "nearest_neighbours_Å": {"Mn–O": 1.97, "Pu–O": 2.05, "Ce–O": 2.18}, "neighbours": {"Ce": "6 O (2 at 2.18, 2 at 2.26 and 2 at 2.32 Å) [CeO₆ octahedron, angles 73 to 106°]", "Mn": "6 O (4 at 1.97 and 2 at 2.24 Å) [MnO₆ octahedron, uneven bonds, angles 80 to 98°]", "Pu": "6 O (2 at 2.05, 2 at 2.14 and 2 at 2.27 Å) [PuO₆ octahedron, uneven bonds, angles 73 to 103°]", "O1": "1 Mn at 1.97 Å, 1 Pu at 2.14 Å and 1 Ce at 2.32 Å", "O2": "1 Pu at 2.05 Å, 1 Mn at 2.24 Å and 1 Ce at 2.26 Å", "O3": "1 Mn at 1.97 Å, 1 Ce at 2.18 Å and 1 Pu at 2.27 Å"}, "shortest_distances_of_other_pairs_Å": {"Ce–Mn": 3.2, "Mn–Pu": 3.23, "Ce–Pu": 3.36}, "lowest_mixture_of_other_formulas": [{"formula": "CePuO4", "space_group": "R-3m", "share_of_atoms": 0.667, "formation_energy_eV_per_atom": -3.728, "structure_is_from": "Alexandria"}, {"formula": "MnO2", "space_group": "P4_2/mnm", "share_of_atoms": 0.333, "formation_energy_eV_per_atom": -1.836, "structure_is_from": "the Materials Project"}], "energy_above_that_mixture_meV_per_atom": 192}, "notes_on_the_results": {"notes": ["Opposed spins lay about as low or lower in the rougher runs, and that order may not have been relaxed in the structure by which parallel spins then gained, so the kind of order isn't decided.", "Through its 6 O, Ce shares edges with 1 Mn and 1 Pu, and corners with 4 Mn and 4 Pu. Through its 6 O, Mn shares edges with 1 Ce and 1 Pu, and corners with 4 Ce and 4 Pu. Through its 6 O, Pu shares edges with 1 Ce and 1 Mn, and corners with 4 Ce and 4 Mn.", "The formation energy is relative to Ce's fitted energy, Mn's fitted energy, distorted δ-Pu (not its usual form, antiferromagnetic in r²SCAN, unlike the real metal) and O₂'s fitted energy.", "The gap depends on the magnetic order: on the k-points of the final runs in r²SCAN+U, an order with opposed spins at +6.5 meV per Mn or Pu atom has a gap about 0.3 eV wider than the given order's.", "A distortion to a lower symmetry strains the crystal by up to 0.4% and shifts atoms by up to 0.02 Å, which is averaged out in the structure that is given. Before that averaging, Mn has 6 O at 1.95 to 2.26 Å; Pu has 6 O at 2.03 to 2.27 Å.", "Occupations of the f and d shells' natural orbitals, out of 1 for each spin, with U = 1 eV on Ce and 1.7 eV on Mn: Ce, majority 0.17, 0.11, 0.08, 0.06, 0.04, 0.03, 0.01 and minority 0.14, 0.08, 0.07, 0.04, 0.03, 0.02, 0.00; Mn, majority 0.99 × 3, 0.96, 0.48 and minority 0.24, 0.13, 0.08, 0.06, 0.05.", "The electrons with a U may settle in several states, and this is the lowest that a search found in this cell.", "The band gap is direct, at A. Both edges of the gap belong to the majority spin. The conduction bands are as low at Γ, to within 0.01 eV. r²SCAN puts the filled 5f levels of plutonium too high and the empty ones too low, so the real gap may be much wider than r²SCAN's, as it was by 1.5 to 2 eV in our tests of three dioxides.", "Spin–orbit coupling changes the gap by at most a third, and on average narrows the direct gaps by under a third of the least one, so the bands are taken not to be inverted by it."]}, "run_times": {"relaxation_and_ground_state": ["The learned potential PET-OMat, first guess at the structure, which DFT may not use (18 atoms): 7 s on 4 vCPUs (Intel Xeon).", "r²SCAN+U single point, 9 runs (spin-polarised): from 84 s (18 atoms, 64 k-points, light settings) to 7.0 min (18 atoms, 144 k-points) on 4 vCPUs (Intel Xeon), summing to 27 min.", "r²SCAN+U single point, 27 runs (spin-polarised): from 25 s (18 atoms, 64 k-points, light settings) to 9.9 min (36 atoms, 32 k-points, light settings) on 16 vCPUs, summing to 82 min.", "r²SCAN+U search for the lowest filling of the orbitals, 2 runs (spin-polarised, light settings): 83 s (36 atoms, 4 k-points) and 4.7 min (18 atoms, 8 k-points) on 4 vCPUs (Intel Xeon).", "r²SCAN+U relaxation, 5 runs (spin-polarised): from 3.7 min (18 atoms, 64 k-points, 15 steps) to 29 min (36 atoms, 32 k-points, 17 steps) on 16 vCPUs, summing to 67 min.", "r²SCAN+U single point with band energies, 4 runs (18 atoms, spin-polarised): from 66 s (48 k-points, bands at 17 k-points) to 6.4 min (168 k-points, bands at 52 k-points) on 16 vCPUs, summing to 14 min.", "r²SCAN+U+SOC single point with band energies, 2 runs (18 atoms, 48 k-points): 7.5 min (bands at 17 k-points) and 39 min (with a search for the band edges over many further k-points) on 16 vCPUs (Intel Xeon).", "Together these used 58 vCPU-hours."]}}